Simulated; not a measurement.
{"property": "core-level binding energies and their shifts (XPS)", "surface": "hydroxylated hexagonal La₂O₃(0001), with 10.0 OH per nm²", "species": "What this step leaves on the surface.", "step": "Co-reactant's ligand exchange, on hydroxylated hexagonal La₂O₃(0001), with 10.0 OH per nm²: first AlCl₃ monomer binds at O–H and loses Cl as HCl; and in this step H₂O replaces the grafted group's Cl with OH, releasing HCl", "equation": "O–AlCl₂* + H₂O → O–AlCl(OH)* + HCl", "notation": "A star marks what is bound to the surface. The atoms before a grafted atom count the surface's hydrogens that its ligands have taken, and it may be bonded to more.", "molecules": ["AlCl₃, aluminium trichloride", "H₂O, water", "HCl, hydrogen chloride"], "structure_from": "r²SCAN+rVV10 in our DFT code relaxed it, after a search with a learned potential. In that functional the step's energy is +0.43 eV, where a negative one is downhill. That doesn't show that the step occurs, and the product may have lower forms.", "series": ["Core levels after a step on several surfaces: first AlCl₃ monomer binds at X–H and loses Cl as HCl; and in this step H₂O replaces the grafted group's Cl with OH, releasing HCl, changing the surface", "Core levels after a step on hydroxylated hexagonal La₂O₃(0001), with 10.0 OH per nm²: first AlL₃ binds at O–H and loses L as HL; and in this step H₂O replaces the grafted group's L with OH, releasing HL, changing the ligand L"], "slab": "The slab was cut from the bulk crystal, with 2 layers of five planes, of which the lowest is held. Water was split on it, at places that were sought with the learned potential PET-MAD and ranked in r²SCAN+rVV10. Its top layer is an oxyhydroxide, with one OH in twelve buried. Its back is bare and relaxed. Here its cell has 61 O, 36 La, 12 H, Al and Cl in all, on 1.20 nm², which makes 0.83 of the added species per nm². The ending has many forms. This is the lowest that a search found in this cell, and an adsorbate may bring about a lower one. The clean face is metastable, as a rearranged form of a slab of 108 atoms lies about 0.2 eV lower in r²SCAN+rVV10.", "definition": "A binding energy is the energy that takes one electron out of that atom's core shell, with the other electrons relaxed and the nuclei held, as in the main line of an X-ray photoelectron spectrum (XPS). It counts from the clean face's vacuum level, with the substrate's own lines held where they are on the clean face, as spectra are aligned in practice. A measured spectrum counts from the sample's Fermi level, and so lies several eV lower, so it's the distances between the lines here, the substrate's included, that compare with one. A shift is this line less the other, so that a positive one is a higher binding energy. Its initial-state part is the change in the depth of the shell's Kohn–Sham level without a hole, and its final-state part is the rest, which is negative where the hole is better screened. Satellites, multiplets and vibrations are left out.", "method": "Plane-wave PAW DFT in VASP 6.6.1, in r²SCAN, HSE06 and PBEsol, all on that one structure, with a cutoff of 450 eV, real-space projectors, Gaussian smearing of 0.05 eV, the Γ point, and the Coulomb kernel cut off across the vacuum. The PAW files are O, La, H, Al_GW and Cl_GW. Each energy is the difference of two self-consistent total energies, with and without the hole (ΔSCF). The hole is spherical and has no spin, and the rest of the core is frozen. The runs have no spin. The electron leaves the slab. Our own classical correction turns the thin slab, with a hole in every cell, into a thick solid with one hole. It treats the hole as a charge in a layered dielectric (after Komsa and Pasquarello, Phys. Rev. Lett. 110, 095505, 2013), whose permittivity is the slab's own answer to a field in r²SCAN. With a hole the bands' fillings are held, with few or no empty bands, so VASP's warnings of too few bands and of their order are expected. The energy is minimised until a step gains under 3 meV, or for at most 16 steps (twice, if those still gain over 30), in PBEsol from the ground state's orbitals, and then in each other functional from the last one's. That aims at the state which grows out of the ground state, though where the hole pulls an empty level down, electrons can drift into it. Charges are Bader's, from critic2, and count the hole's own. They're only a rough guide to a shift, since a hole makes its atom's basin swell, and the border between two atoms of one element moves easily. So a species' gain of Bader electrons overstates what the hole draws from the slab, most of all where its atom is bonded to the surface. A bond here is a distance within about 0.4 Å of the sum of two covalent radii. For H that is 0.3 Å, so a line's fragment may be named without an H that bridges to the surface.", "scale": "The calculation gives only differences, so each functional is made to match one measured line of each element, which no shift depends on: Al 2p3/2 at 72.7 eV from the Fermi level in aluminium (as given by Preobrajenski et al., 2021), with HSE06 made to match r²SCAN on AlCl3 gas instead; Cl 2p3/2 at 207.39 eV in HCl gas (as given by Beach, 1985); O 1s at 539.9 eV in H2O gas (as given by Ozaki et al., 2016). ", "known_errors": "Our lab check was on OH, water and small molecules on oxides, half of them on TiO₂. r²SCAN missed 14 measured shifts between two lines of one element in one sample by 0.30 eV on average, or 11% of their mean size (HSE06 by 0.31 eV and PBEsol by 0.29 eV), and by 1.1 at most, and had the right sign in 14 of the 14 of 0.2 eV or more. It missed 4 distances between lines of unlike elements by 0.34 eV on average, or 0.16% (HSE06 by 0.26 eV and PBEsol by 0.53 eV), and by 0.5 at most. That met our own marks. It had no case like this one, with such a species on this sort of substrate, so these values' errors may be larger. The scale of Al is set in a metallic crystal, and carries over to other materials less well. On such scales r²SCAN's binding energies of gases were off from measurements by -0.1 to +0.1 eV for Sn, -1.2 to -0.3 eV for Ti, -1.1 to -0.3 eV for Cr, +0.3 to +0.4 eV for Fe and +0.2 to +0.9 eV for Co (at most 0.3%), and no other element was tested. A distance between such a line and another element's has that error too, and shifts between like compounds should be surer. On the molecules by which we chose the PAW files, r²SCAN's shifts differed on average from those of all-electron PySCF, whose whole core relaxes, by 0.15 eV for Al (6%; 6 molecules; 0.09 eV in the final-state part alone), 0.09 eV for Cl (3%; 7 molecules; 0.03 eV in the final-state part alone) and 0.03 eV for O (2%; 8 molecules; 0.05 eV in the final-state part alone). In tests on a few insulators and semiconductors, a line moved by 0.03 eV on average and 0.16 at most with the holes twice as far apart, at the same coverage (21 holes, in PBEsol); by 0.03 eV on average and 0.10 at most with a thicker slab (9 holes, in PBEsol); by 0.01 eV on average and 0.08 at most with a finer k-mesh (15 holes, in PBEsol); by 0.03 eV on average and 0.13 at most with a cutoff of 600 eV and exact projectors (9 holes, in r²SCAN). Between our thin slabs of one compound, the distance of the substrate's own lines from each other varies by up to about 0.4 eV (0.7 in SrTiO₃). No shift of a surface species from a free molecule was checked against measurements, and such a one also has the error of the face's vacuum level. The lines are for this coverage, and include the field of the species in the other cells. In three PBEsol tests outside metals, a quarter of the coverage moved a line by 0.14 to 0.37 eV, or 14 to 27% of the species' change to the vacuum level. A line also depends on its structure: bonds 0.02 Å shorter moved one molecule's Hf 4f by 0.22 eV.", "doubts_on_the_structure": ["Each line's atom is described by its bonds in the structure that was used."], "not_calculated": "La's line, which charge transfer splits in two.", "substrate": {"about": "Its own lines are of a hole on one atom near the clean slab's middle, which is only 6 Å under its outermost atoms, moved by their initial-state shifts to the mean of that element's atoms there.", "doubt": "The energy of the hole in O was slow to settle, so such a line, and the shifts from it, are less sure.", "binding_energy_eV": {"O 1s": {"r²SCAN": 532.08, "HSE06": 532.0, "PBEsol": 532.34}}, "standard_deviation_of_those_atoms'_levels_in_r²SCAN_eV": {"O": 0.11}, "electronic_permittivity_in_the_slab's_middle_in_r²SCAN": 4.2, "change_of_the_vacuum_level_from_the_clean_face's_in_r²SCAN_eV": 0.68}, "lines": [{"line": "Al 2p3/2", "atom": "Al1", "which_is": "Al in AlClHO, bonded to O and Cl, and to 2 O of the surface", "atoms_like_it_with_itself": 1, "bond_lengths_ang": {"O": [1.73], "Cl": [2.2], "surface O": [1.72, 1.8]}, "height_over_the_clean_face's_outermost_heavy_atom_ang": 1.1, "doubt": "Its energy was slow to settle, as La₂O₃'s is without a hole too, and so is a little less sure.", "binding_energy_eV": {"r²SCAN": 77.48, "HSE06": 77.44, "PBEsol": 77.29}, "shifts": [{"from": "free AlCl3's Al bonded to 3 Cl", "eV": {"r²SCAN": -5.16, "HSE06": -5.2, "PBEsol": -5.11}, "initial-state_part_in_r²SCAN_eV": -4.2, "final-state_part_in_r²SCAN_eV": -0.96}], "in_r²SCAN": {"bader_charge_without_and_with_the_hole_e": [2.45, 2.84], "species'_gain_of_bader_electrons_with_the_hole": 0.32, "correction_for_the_hole's_images_already_included_eV": 3.22}}, {"line": "Cl 2p3/2", "atom": "Cl2", "which_is": "Cl in AlClHO, bonded to Al", "atoms_like_it_with_itself": 1, "bond_lengths_ang": {"Al": [2.2]}, "hydrogen_bonds": ["accepted from O, 2.56 Å from the H"], "height_over_the_clean_face's_outermost_heavy_atom_ang": 2.2, "doubt": "Its energy was slow to settle, as La₂O₃'s is without a hole too, and so is a little less sure.", "binding_energy_eV": {"r²SCAN": 203.0, "HSE06": 202.99, "PBEsol": 202.99}, "shifts": [{"from": "free AlCl3's Cl bonded to Al", "eV": {"r²SCAN": -3.43, "HSE06": -3.44, "PBEsol": -3.45}, "initial-state_part_in_r²SCAN_eV": -2.29, "final-state_part_in_r²SCAN_eV": -1.14}], "in_r²SCAN": {"bader_charge_without_and_with_the_hole_e": [-0.85, 0.0], "species'_gain_of_bader_electrons_with_the_hole": 0.13, "correction_for_the_hole's_images_already_included_eV": 3.39}}, {"line": "O 1s", "atom": "O3", "which_is": "O in AlClHO, bonded to H and Al", "atoms_like_it_with_itself": 1, "bond_lengths_ang": {"H": [0.96], "Al": [1.73]}, "hydrogen_bonds": ["accepted from O, 2.05 Å from the H"], "height_over_the_clean_face's_outermost_heavy_atom_ang": 2.1, "doubt": "Its energy was slow to settle, as La₂O₃'s is without a hole too, and so is a little less sure.", "binding_energy_eV": {"r²SCAN": 535.63, "HSE06": 535.58, "PBEsol": 535.63}, "shifts": [{"from": "the substrate's own line", "eV": {"r²SCAN": 3.54, "HSE06": 3.58, "PBEsol": 3.29}, "initial-state_part_in_r²SCAN_eV": 1.18, "final-state_part_in_r²SCAN_eV": 2.36}, {"from": "free H2O's O bonded to 2 H", "eV": {"r²SCAN": -4.27, "HSE06": -4.32, "PBEsol": -4.27}, "initial-state_part_in_r²SCAN_eV": -1.94, "final-state_part_in_r²SCAN_eV": -2.33}], "in_r²SCAN": {"bader_charge_without_and_with_the_hole_e": [-1.47, null], "species'_gain_of_bader_electrons_with_the_hole": 0.12, "correction_for_the_hole's_images_already_included_eV": 3.42}}, {"line": "O 1s", "atom": "O4", "which_is": "surface O bonded to H and 2 La, and to Al of the species", "atoms_like_it_with_itself": 1, "bond_lengths_ang": {"H": [0.96], "La": [2.61, 2.75], "species Al": [1.8]}, "height_over_the_clean_face's_outermost_heavy_atom_ang": 0.2, "doubt": "Its energy was slow to settle, as La₂O₃'s is without a hole too, and so is a little less sure.", "binding_energy_eV": {"r²SCAN": 535.76, "HSE06": 535.73, "PBEsol": 535.71}, "shifts": [{"from": "the substrate's own line", "eV": {"r²SCAN": 3.68, "HSE06": 3.73, "PBEsol": 3.37}, "initial-state_part_in_r²SCAN_eV": 1.94, "final-state_part_in_r²SCAN_eV": 1.74}], "in_r²SCAN": {"bader_charge_without_and_with_the_hole_e": [-1.45, -0.88], "correction_for_the_hole's_images_already_included_eV": 3.09}}, {"line": "O 1s", "atom": "O5", "which_is": "surface O bonded to 3 La, and to Al of the species", "atoms_like_it_with_itself": 1, "bond_lengths_ang": {"La": [2.43, 2.49, 3.1], "species Al": [1.72]}, "height_over_the_clean_face's_outermost_heavy_atom_ang": -0.3, "doubt": "Its energy was slow to settle, as La₂O₃'s is without a hole too, and so is a little less sure.", "binding_energy_eV": {"r²SCAN": 532.84, "HSE06": 532.77, "PBEsol": 532.99}, "shifts": [{"from": "the substrate's own line", "eV": {"r²SCAN": 0.75, "HSE06": 0.77, "PBEsol": 0.66}, "initial-state_part_in_r²SCAN_eV": 0.01, "final-state_part_in_r²SCAN_eV": 0.74}], "in_r²SCAN": {"bader_charge_without_and_with_the_hole_e": [-1.51, -0.88], "correction_for_the_hole's_images_already_included_eV": 3.02}}, {"line": "O 1s", "atom": "O6", "which_is": "surface O bonded to 5 La", "atoms_like_it_with_itself": 1, "bond_lengths_ang": {"La": [2.45, 2.5, 2.66, 2.83, 2.99]}, "height_over_the_clean_face's_outermost_heavy_atom_ang": -3.3, "doubt": "Its energy was slow to settle, as La₂O₃'s is without a hole too, and so is a little less sure.", "binding_energy_eV": {"r²SCAN": 531.62, "HSE06": 531.52, "PBEsol": 531.88}, "shifts": [{"from": "the substrate's own line", "eV": {"r²SCAN": -0.46, "HSE06": -0.48, "PBEsol": -0.46}, "initial-state_part_in_r²SCAN_eV": -0.3, "final-state_part_in_r²SCAN_eV": -0.16}], "in_r²SCAN": {"bader_charge_without_and_with_the_hole_e": [-1.4, -0.85], "correction_for_the_hole's_images_already_included_eV": 2.76}}], "agreement_of_the_functionals": {"shifts_whose_sign_they_agree_on": 7, "shifts_whose_sign_they_disagree_on": 0, "their_mean_span": "0.13 eV, or 4% of the shifts' mean size"}, "clean_face's_top_atoms'_binding_energies_in_r²SCAN_eV": ["O bonded to H and 2 La, 0.0 Å deep: 534.17", "O bonded to H and 3 La, 0.3 Å deep: 534.66", "O bonded to 4 La, 2.4 Å deep: 532.16", "O bonded to 6 La, 3.3 Å deep: 531.82", "O bonded to 5 La, 3.2 Å deep: 531.90"], "structure": {"about": "In Å, with z along the outward normal. The atoms with lines are numbered, and the rest of the species and the slab's nearest atoms follow.", "cell_ang": [[11.786, 0.0, 0.0], [-5.893, 10.207, 0.0], [0.0, 0.0, 25.0]], "atoms": ["Al1 0.00 0.00 0.00", "Cl2 0.20 1.90 1.09", "O3 -0.28 -1.35 1.04", "O4 1.56 -0.09 -0.90", "O5 -1.08 0.16 -1.33", "O6 -5.63 0.07 -4.37", "H -0.18 -1.29 1.99", "H 2.36 0.31 -0.55", "H 0.32 -2.68 -0.40", "La -1.67 -1.77 -2.68", "La -7.40 -0.70 -5.87", "La 0.42 1.24 -3.00", "La -5.47 -1.94 -2.88", "H -0.96 2.78 -1.00", "H -3.57 -0.44 -0.93", "La 2.40 -1.79 -2.70", "La -3.56 -0.65 -5.87", "H 1.96 2.64 -0.95", "La -7.38 1.72 -2.89", "O -1.04 2.97 -1.95", "O 0.40 -2.87 -1.35", "O -5.34 2.77 -3.27", "O -3.93 -0.30 -1.81", "O -7.38 -0.36 -1.68", "O 2.14 2.64 -1.90", "O -5.46 -1.84 -6.66", "La -5.46 2.69 -5.81", "O 0.39 -1.12 -3.64", "H -7.30 -0.94 -0.91", "O -1.79 0.73 -4.25", "La -3.25 1.87 -2.72"]}, "run_times": ["the ground state of a slab in VASP, in PBEsol and then r²SCAN and then HSE06, with its answer to a field (111 atoms): 5,063 s on 16 vCPUs (Intel Xeon).", "a core hole of a slab in VASP, in PBEsol and then r²SCAN and then HSE06, 6 runs (111 atoms): 1,742 to 2,878 s each on 16 vCPUs (AMD EPYC, Intel Xeon)."]}